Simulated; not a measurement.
{"formula": "Ba2BN2Cl", "space_group": "I4_132", "property": "phonon spectrum", "method": {"name": "harmonic phonons by finite displacements in r²SCAN", "program": "Our DFT code for the forces and phonopy 4.13 for the interpolation, with our own scripts for the force constants and sums", "known_error": "In our tests of r²SCAN, 11 of 136 crystals with a measured structure had an imaginary mode, and in 7 crystals whose lowest mode was at 20i to 73i cm⁻¹, VASP's lay within 9 cm⁻¹ of it."}, "notes": ["The force constants are from frozen waves at 2 distinct wavevectors, on a superlattice that is at least 14 Å across.", "The LO–TO splitting is from Born charges and ε∞ found by perturbation theory in our DFT code with r²SCAN.", "The optical frequencies at Γ are without the shift of the longitudinal modes.", "The zone's boundary is listed only where a wave doubles the cell.", "The dispersion's lines are in the reciprocal axes of the conventional cell, and run from Γ up to the wave that doubles the primitive cell. A point with * is interpolated, which is least sure for the lowest branches, and can make a real mode imaginary. At ζ = 0 the longitudinal modes have their shift for that direction. A mode with * that lies below the lowest calculated one may be the interpolation's own error. Only the lowest and the highest modes are listed, and … stands for the rest.", "A negative frequency is an imaginary one.", "The remaining notes are on the crystal's structure and ground state.", "A real form can lie above another if it is made at high pressure or temperature. DFT can also misrank two forms, as r²SCAN puts rutile above anatase, and hcp Co above bcc.", "The gap in r²SCAN is typically 20 to 30% too narrow, by our tests."], "caution": "Some of these results are doubtful; see the notes after them.", "structure": {"cell": {"a": 14.743}, "sites": [["Ba", "8b", 0.875, 0.875, 0.875], ["Ba", "16e", 0.0312, 0.0312, 0.0312], ["Ba", "24f", 0.4089, 0, 0.25], ["B", "24h", 0.125, 0.4144, 0.8356], ["N", "48i", 0.0423, 0.4399, 0.8631], ["Cl", "24h", 0.125, 0.2337, 0.0163]], "relaxed_in": "r²SCAN", "starting_structure": "a calculated one from the Materials Project"}, "values": {"has_imaginary_modes": null, "highest_frequency_cm-1": 1745, "optical_frequencies_at_gamma_cm-1": [15, 15, 15, 19, 19, 19, 36, 36, 36, 46, 46, 46, 46, 46, 48, 51, 51, 51, 56, 56, 57, 61, 61, 61, 67, 67, 67, 70, 70, 70, 73, 73, 73, 74, 74, 75, 75, 75, 76, 76, 76, 78, 78, 78, 79, 86, 87, 87, 87, 90, 90, 90, 90, 90, 98, 98, 98, 99, 99, 99, 100, 102, 102, 102, 102, 102, 104, 104, 104, 115, 115, 116, 116, 116, 120, 121, 121, 121, 125, 125, 125, 133, 133, 133, 135, 135, 135, 138, 138, 141, 141, 141, 150, 150, 150, 151, 151, 151, 158, 158, 158, 161, 161, 161, 163, 166, 169, 169, 176, 176, 176, 181, 181, 181, 184, 188, 188, 190, 190, 190, 194, 194, 194, 196, 196, 201, 201, 201, 213, 213, 213, 224, 224, 224, 224, 224, 224, 228, 228, 231, 231, 231, 233, 233, 233, 263, 264, 270, 270, 270, 278, 278, 286, 286, 286, 287, 294, 294, 294, 298, 298, 307, 308, 308, 308, 590, 590, 590, 590, 590, 590, 596, 596, 596, 596, 596, 596, 622, 623, 623, 623, 625, 625, 626, 626, 626, 626, 626, 626, 1060, 1060, 1060, 1061, 1061, 1061, 1063, 1063, 1063, 1063, 1063, 1063, 1699, 1699, 1699, 1725, 1725, 1725, 1726, 1726, 1726, 1726, 1726, 1726], "highest_longitudinal_frequency_at_gamma_cm-1": 1745, "frequencies_at_zone_boundary_cm-1": {"H": [-9, -9, 19, 19, 19, 27, 33, 34, 34, 34, 36, 36, 44, 45, 45, 46, 46, 46, 57, 57, 57, 61, 61, 61, 61, 61, 61, 63, 63, 67, 67, 67, 69, 71, 71, 71, 78, 78, 78, 79, 79, 80, 80, 80, 82, 82, 82, 83, 83, 84, 84, 84, 86, 90, 92, 92, 92, 93, 93, 93, 94, 94, 94, 94, 94, 94, 100, 100, 100, 100, 100, 110, 113, 113, 113, 119, 119, 119, 124, 124, 124, 125, 130, 130, 134, 134, 139, 139, 139, 139, 139, 139, 140, 140, 143, 149, 152, 152, 152, 153, 153, 156, 156, 156, 157, 157, 157, 165, 165, 165, 174, 174, 174, 179, 179, 179, 183, 184, 184, 187, 187, 187, 193, 193, 193, 202, 202, 205, 211, 211, 211, 212, 212, 212, 217, 217, 221, 221, 221, 227, 227, 227, 237, 239, 239, 243, 243, 243, 265, 270, 270, 270, 282, 282, 282, 286, 286, 286, 296, 297, 297, 297, 298, 298, 298, 308, 308, 308, 590, 590, 590, 591, 591, 591, 596, 596, 596, 597, 597, 597, 623, 623, 623, 625, 625, 625, 625, 625, 626, 626, 626, 626, 1060, 1061, 1061, 1061, 1061, 1061, 1062, 1062, 1062, 1063, 1063, 1063, 1699, 1699, 1710, 1710, 1710, 1730, 1730, 1730, 1733, 1733, 1733, 1733]}, "dispersion_cm-1": {"(ζ, 0, 0)": {"ζ = 0": [0, 0, 0, 15, 15, 19, 19, 19, 22, 36, 36, 36, 46, 46, 46, 46, 46, 48, 51, 51, 52, 56, 56, 57, 61, 61, 61, 67, 67, "…", 1725, 1725, 1725, 1726, 1726, 1726, 1726, 1726, 1745], "ζ = 5/12*": [-11, 12, 14, 16, 20, 21, 22, 30, 34, 35, 39, 40, 43, 44, 45, "…", 1728, 1728, 1731, 1732, 1742], "ζ = 1/2*": [-10, 10, 14, 15, 19, 22, 24, 32, 36, 37, 40, 41, 43, 44, 46, "…", 1728, 1729, 1731, 1732, 1741], "ζ = 1": [-9, -9, 19, 19, 19, 27, 33, 34, 34, 34, 36, 36, 44, 45, 45, 45, 45, 45, 57, 57, 57, 61, 61, 61, 61, 61, 61, 63, 63, 67, 67, 67, 69, "…", 1699, 1699, 1710, 1710, 1710, 1730, 1730, 1730, 1733, 1733, 1733, 1733]}, "(ζ, ζ, 0)": {"ζ = 0": [0, 0, 0, 15, 15, 19, 19, 19, 22, 36, 36, 36, 46, 46, 46, 46, 46, 48, 51, 51, 52, 56, 56, 57, 61, 61, 61, 67, 67, "…", 1725, 1725, 1725, 1726, 1726, 1726, 1726, 1726, 1745], "ζ = 1/4*": [-12, 12, 15, 16, 19, 24, 25, 28, 30, 32, 38, 39, 42, 43, 46, "…", 1727, 1727, 1729, 1733, 1744], "ζ = 1/2*": [-15, -2, 13, 22, 24, 25, 29, 33, 37, 38, 38, 41, 42, 43, 45, "…", 1727, 1729, 1730, 1736, 1743]}, "(ζ, ζ, ζ)": {"ζ = 0": [0, 0, 0, 15, 15, 19, 19, 19, 22, 36, 36, 36, 46, 46, 46, 46, 46, 48, 51, 51, 52, 56, 56, 57, 61, 61, 61, 67, 67, "…", 1725, 1725, 1725, 1726, 1726, 1726, 1726, 1726, 1745], "ζ = 1/2*": [-21, -21, 25, 25, 30, 30, 36, 36, 37, 37, 41, 41, 45, 45, 47, 47, 48, 48, 49, 49, 54, 54, 56, 56, 57, 57, 60, 60, 67, 67, "…", 1708, 1708, 1725, 1725, 1725, 1725, 1728, 1728, 1741, 1741], "ζ = 7/12*": [-21, -18, 23, 26, 28, 30, 33, 34, 36, 40, 40, 42, 45, 45, 46, 48, "…", 1726, 1727, 1728, 1740, 1742], "ζ = 1": [-9, -9, 19, 19, 19, 27, 33, 34, 34, 34, 36, 36, 44, 45, 45, 45, 45, 45, 57, 57, 57, 61, 61, 61, 61, 61, 61, 63, 63, 67, 67, 67, 69, "…", 1699, 1699, 1710, 1710, 1710, 1730, 1730, 1730, 1733, 1733, 1733, 1733]}}, "density_of_states": {"bin_width_cm-1": 100, "percent_of_modes": [30, 29, 17, 2, 0, 6, 6, 0, 0, 0, 6, 0, 0, 0, 0, 0, 1, 5], "percent_imaginary": 0.8}, "mean_frequency_cm-1": null, "zero_point_energy_meV_per_atom": null, "vibrational_entropy_J_per_K_mol_atoms": null, "isochoric_heat_capacity_J_per_K_mol_atoms": null}, "ground_state": {"method": "r²SCAN", "program": "our DFT code", "energy_above_hull_meV_per_atom": 10, "magnetic_order": "none"}, "notes_on_the_results": {"notes": ["It isn't settled whether any mode is imaginary. The lowest calculated mode is 9i cm⁻¹ at H. That mode's stiffness is within the calculation's noise of zero. It has 86% of its kinetic energy on Cl and 11% on Ba. Cl moves furthest.", "The sums over the modes don't count as values, since they need every mode to be real, which is in doubt. With every imaginary mode, which is 0.8% of all, taken as a real one of the same size, the sums over the zone give a mean frequency of 333 cm⁻¹, a zero-point energy of 61.9 meV per atom, and at 298 K an entropy of 31.7 and a heat capacity of 20.1 J/(K·mol of atoms). The lowest gap in the spectrum runs from 310 to 590 cm⁻¹.", "The remaining notes are on the crystal's structure and ground state.", "The crystal lies 10 meV per atom above another structure of this formula, one from OQMD in space group R-3m."]}, "run_times": {"this_property": ["Our DFT code, r²SCAN single point, 31 runs: from 36 s (72 atoms, 16 k-points) to 3.4 min (144 atoms, 2×2×2 k-mesh) on 16 vCPUs (Intel Xeon), summing to 49 min.", "Our DFT code, r²SCAN DFPT permittivity and Born charges with their ground state (72 atoms, 2×2×2 k-mesh, further k-points of its own for the field's response): 72 s on 16 vCPUs (Intel Xeon).", "phonopy, phonon spectrum and thermal properties from given force constants (72 atoms): 21 s on 4 vCPUs (Intel Xeon).", "phonopy, phonon density of states from given force constants (72 atoms): 2 s on 4 vCPUs (Intel Xeon).", "phonopy, phonon dispersion from given force constants (72 atoms): 5 s on 4 vCPUs (Intel Xeon).", "Together these used 13 vCPU-hours."]}}